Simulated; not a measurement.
{"formula": "SnMo6Te6", "space_group": "C2/m", "property": "electric field gradients and quadrupole couplings", "method": {"name": "r²SCAN+rVV10", "program": "dft", "known_error": "In our tests on 74 crystals, 83 quadrupole couplings of various elements lay typically 10% from the measured ones, and within 25% four times in five, though small ones can be far off."}, "notes": ["The gradients are for atoms at rest. Vzz is the tensor's principal value of largest size. A coupling is the size of eQVzz/h, for the isotope's tabulated quadrupole moment Q (Stone, IAEA, INDC(NDS)-0833, 2021). A site's number counts its element's sites in the structure's order.", "Spin–orbit coupling is left out, which can move the gradients at and beside Sn and Te. In our tests it moved some heavy elements' by next to nothing, and Bi's in Bi₂Se₃ by over half."], "caution": "Some of these results are doubtful; see the notes after them.", "values": {"sites": {"Sn": {"Vzz_1e21_V_per_m2": -8.9, "asymmetry": 0.24}, "Mo1": {"Vzz_1e21_V_per_m2": -6.07, "asymmetry": 0.83, "Vzz_axis": "along b", "isotope": "95Mo", "quadrupole_coupling_size_MHz": 3.23, "highest_NQR_line_MHz": 0.879}, "Mo2": {"Vzz_1e21_V_per_m2": -7.12, "asymmetry": 0.48, "Vzz_axis": "along b", "isotope": "95Mo", "quadrupole_coupling_size_MHz": 3.79, "highest_NQR_line_MHz": 1.09}, "Mo3": {"Vzz_1e21_V_per_m2": -8.31, "asymmetry": 0.31, "Vzz_axis": "along b", "isotope": "95Mo", "quadrupole_coupling_size_MHz": 4.42, "highest_NQR_line_MHz": 1.3}, "Te1": {"Vzz_1e21_V_per_m2": 12.4, "asymmetry": 0.79}, "Te2": {"Vzz_1e21_V_per_m2": 13.4, "asymmetry": 0.45}, "Te3": {"Vzz_1e21_V_per_m2": -17.7, "asymmetry": 0.27}}}, "structure": {"cell": {"a": 17.893, "b": 4.557, "c": 9.273, "beta": 115.29}, "sites": [["Sn", "2a", 0, 0, 0], ["Mo", "4i", 0.1585, 0, 0.3901], ["Mo", "4i", 0.2808, 0, 0.6821], ["Mo", "4i", 0.3123, 0, 0.429], ["Te", "4i", 0.1175, 0, 0.6496], ["Te", "4i", 0.1901, 0, 0.1105], ["Te", "4i", 0.4527, 0, 0.7292]], "relaxed_in": "r²SCAN+rVV10", "starting_structure": "a guess, made by putting other elements into another crystal's structure, and relaxing or resizing it with learned potentials"}, "ground_state": {"method": "r²SCAN+rVV10", "program": "dft", "energy_above_hull_meV_per_atom": 12, "magnetic_order": "none"}, "notes_on_the_results": {"notes": ["By Löwdin's projections, Mo1's d orbitals hold 5.31 electrons, and dxy + dx²−y² − (dxz + dyz)/2 − dz² is 0.00, with z along the axis of Vzz; Mo2's d orbitals hold 5.28 electrons, and dxy + dx²−y² − (dxz + dyz)/2 − dz² is 0.00, with z along the axis of Vzz; Mo3's d orbitals hold 5.27 electrons, and dxy + dx²−y² − (dxz + dyz)/2 − dz² is 0.00, with z along the axis of Vzz. These counts move charge from anions to cations, so they compare only between sites with like neighbours, and to about 0.03 electron. A positive imbalance makes Vzz more positive, but uneven p orbitals, which aren't counted, often outweigh it.", "At Sn, Te1, Te2 and Te3, a coarser mesh of k-points may change the gradient by up to a quarter, or by 0.04 × 10²¹ V/m² where it is small.", "Where the asymmetry is near 1, Vzz's sign and axis say little.", "The remaining notes are on the crystal's structure and ground state.", "The ground state's bands, in r²SCAN+rVV10, touch or overlap only slightly, and that functional can close a real gap."]}, "run_times": {"this_property": ["r²SCAN+rVV10 single point with electric field gradients, 2 runs (13 atoms): 25 s (288 k-points) and 41 s (588 k-points) on 16 vCPUs (AMD EPYC).", "r²SCAN+rVV10 single point (13 atoms, 288 k-points): 28 s on 16 vCPUs (AMD EPYC).", "Together these used 25 vCPU-minutes."]}}